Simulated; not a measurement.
{"formula": "BaGa2Ge2O8", "space_group": "P2_1/c", "property": "relaxed structure and ground state", "method": {"name": "RPBE", "program": "dft", "in_general": "The crystal is relaxed with density functional theory in a plane-wave PAW code, using RPBE, a GGA functional, with spin. DFT starts from a learned potential's guess (PET-MAD or PET-OMat) where that lies near the starting structure, and from the starting structure too where the guess goes far. A few collinear magnetic orders are tried wherever a moment survives, and the relaxation keeps the starting symmetry unless such an order lowers it. All this is at 0 K, for perfectly ordered crystals, without zero-point energy, spin–orbit coupling, a Hubbard U or long-range dispersion forces."}, "values": {"volume_Å3_per_atom": 16.98, "density_g_per_cm3": 4.14, "formation_energy_eV_per_atom": -1.891, "band_gap_eV": 3.29, "least_direct_gap_eV": 3.29, "magnetic_order": "none"}, "structure": {"cell": {"a": 8.979, "b": 10.188, "c": 9.65, "beta": 90.36}, "sites": [["Ba", "4e", 0.2497, 0.0845, 0.1067], ["Ga", "4e", 0.0708, 0.6917, 0.0642], ["Ga", "4e", 0.4323, 0.0825, 0.7234], ["Ge", "4e", 0.0628, 0.086, 0.731], ["Ge", "4e", 0.4388, 0.6965, 0.0676], ["O", "4e", 0.0085, 0.0733, 0.3061], ["O", "4e", 0.0577, 0.6347, 0.6303], ["O", "4e", 0.0619, 0.1958, 0.5881], ["O", "4e", 0.2444, 0.0886, 0.8091], ["O", "4e", 0.2609, 0.6467, 0.009], ["O", "4e", 0.4314, 0.196, 0.5727], ["O", "4e", 0.442, 0.6376, 0.6295], ["O", "4e", 0.4905, 0.0858, 0.3029]], "relaxed_in": "RPBE", "starting_structure": "a measured one from the Crystallography Open Database", "before_relaxation": {"space_group": "P2_1/c", "cell": {"a": 8.77, "b": 9.903, "c": 9.349, "beta": 90.36}, "sites": [["Ba", "4e", 0.2498, 0.0882, 0.1088], ["Ga", "4e", 0.07, 0.6933, 0.0609], ["Ga", "4e", 0.433, 0.0795, 0.7306], ["Ge", "4e", 0.0633, 0.0821, 0.7352], ["Ge", "4e", 0.4376, 0.6963, 0.0633], ["O", "4e", 0.0068, 0.0789, 0.3026], ["O", "4e", 0.058, 0.6343, 0.6239], ["O", "4e", 0.0625, 0.1928, 0.589], ["O", "4e", 0.2442, 0.0867, 0.8146], ["O", "4e", 0.2581, 0.6471, 0.0056], ["O", "4e", 0.4311, 0.1907, 0.5769], ["O", "4e", 0.442, 0.6352, 0.6218], ["O", "4e", 0.4938, 0.0883, 0.301]]}}, "measured": ["Measured at an unlisted temperature: a = 8.770 Å, b = 9.903 Å, c = 9.349 Å and β = 90.36° (Calleri and Gazzoni, Acta Crystallographica B 32, 1196, 1976; COD 2106905). The relaxed volume is 8.7% larger. In the measured cell, the relaxed fractional coordinates put every atom within 0.08 Å of its measured place."], "notes_on_the_results": {"notes": ["Relaxed BaGa₂Ge₂O₈: space group P2_1/c, 52 atoms in the primitive cell, 16.98 Å³ per atom, 4.14 g/cm³", "Neighbours: Ba has 7 O at 2.79 to 2.91 Å [2 more O at 3.61 to 3.64 Å]. Ga1 and Ga2 have 4 O at 1.85 to 1.89 Å [GaO₄ tetrahedron, angles 99 to 118°]. Ge1 and Ge2 have 4 O at 1.77 to 1.80 Å [GeO₄ tetrahedron, angles 101 to 115°]. O1, O2, O3, O4, O6, O7 and O8 have 1 Ge at 1.78 to 1.80 Å, 1 Ga at 1.86 to 1.89 Å (Ge–O–Ga 123 to 129°) and 1 Ba at 2.79 to 2.91 Å. O5 has 1 Ge at 1.77 Å and 1 Ga at 1.85 Å (Ge–O–Ga 132°). The shortest Ga–Ge distance is 3.22 Å, Ba–Ge 3.66 Å and Ba–Ga 3.70 Å.", "Formation energy: −1.891 eV per atom, from bcc Ba (space group Im-3m), α-Ga (space group Cmce), Ge (space group Fd-3m) and O₂ molecules.", "Magnetism: no moments survive from a start with parallel spins.", "Band gap (RPBE): 3.29 eV, direct, at Γ. The valence bands are as high at the zone-boundary point k = (0.5, 0.5, 0), to within 0.01 eV. Here k is in the reciprocal axes of the conventional cell."]}, "run_times": {"this_calculation": ["The learned potential PET-MAD, first guess at the structure, which DFT may not use (52 atoms): 20 s on 4 vCPUs (AMD EPYC).", "RPBE single point, 2 runs (52 atoms): 19 s (16 k-points, spin-polarised) and 20 s (54 k-points) on 16 vCPUs (AMD EPYC).", "RPBE relaxation (52 atoms, 16 k-points, 6 steps): 18 s on 16 vCPUs (AMD EPYC).", "RPBE single point with band energies, 3 runs (52 atoms, 16 k-points): from 14 s (bands at 10 k-points) to 91 s (bands at 59 k-points) on 16 vCPUs, summing to 2.1 min.", "Together these used 50 vCPU-minutes."]}}